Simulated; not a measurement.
{"formula": "Hf3N4", "space_group": "R-3m", "property": "band gap", "method": {"name": "HSE06, without phonons or spin–orbit coupling, but for the values that name the coupling", "program": "dft", "known_error": "In our tests on 150 semiconductors to which it gave 1 to 4 eV, HSE06 missed the measured gap by 0.3 eV on average, and was up to about 1 eV too narrow in ionic ones."}, "notes": ["The change that spin–orbit coupling makes to the gap is from HSE06 made self-consistent with it.", "Coordinates of k are in the reciprocal axes of the conventional cell."], "caution": "The crystal's structure or ground state is in some doubt; see the notes after the results.", "values": {"band_gap_eV": 2.0, "gap_type": "indirect", "valence_top_at": "Γ", "conduction_bottom_at": "zone-boundary point k = (0, 0.5, 1)", "least_direct_gap_eV": 2.58, "least_direct_gap_at": "Γ", "band_gap_with_spin_orbit_eV": 2.0, "least_direct_gap_with_spin_orbit_eV": 2.47}, "measured": ["Measured on Hf3N4 (cubic Th3P4 type, I-43d): band gap 1.8 eV (nearly direct; spectroscopy combined with theory, soft X-ray spectroscopy).", "Measured on Hf3N4 (I-43d): band gap 2.05 eV (soft X-ray absorption and emission spectroscopy)."], "structure": {"cell": {"a": 3.395, "c": 25.241}, "sites": [["Hf", "3a", 0, 0, 0], ["Hf", "6c", 0, 0, 0.2219], ["N", "6c", 0, 0, 0.1322], ["N", "6c", 0, 0, 0.3781]], "relaxed_in": "r²SCAN", "starting_structure": "a calculated one from the Alexandria database"}, "ground_state": {"method": "r²SCAN", "program": "dft", "energy_above_hull_meV_per_atom": 79, "band_gap_eV": 1.45, "band_gap_with_spin_orbit_eV": 1.45, "magnetic_order": "none"}, "notes_on_the_results": {"notes": ["The remaining notes are on the crystal's structure and ground state.", "The crystal lies 79 meV per atom above another structure of this formula, one from OQMD in space group C2/m."]}, "run_times": {"this_property": ["HSE06 single point (7 atoms, 256 k-points): 13 s on 16 vCPUs (AMD EPYC).", "HSE06 single point with band energies (7 atoms, 49 k-points, bands at 1 k-point): 8 s on 16 vCPUs (AMD EPYC).", "HSE06+SOC single point with band energies (7 atoms, 49 k-points, bands at 1 k-point): 41 s on 16 vCPUs (AMD EPYC).", "Together these used 17 vCPU-minutes."]}}